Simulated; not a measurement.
{"formula": "Pr(NO3)3·6H2O", "space_group": "P-1", "property": "orbital make-up of the electronic states", "method": {"name": "r²SCAN+rVV10, with Löwdin's projections of the states", "program": "our DFT code", "known_error": "In our tests on 61 crystals, our DFT code and VASP agreed within 0.05 eV on a centre and 1 point on a share nine times in ten, but another choice of orbitals often changes a share by 10 to 60% of itself, and typically moves a centre by 0.1 eV, or by 0.3 for an early metal's d and 0.7 for a metal's p."}, "notes": ["Our DFT code projects the states on free atoms' orbitals, made orthogonal by Löwdin's method, and our own script averages over energy, so counts and shares are approximate.", "A shell's centre is the mean energy of the middle 80% of its filled states, over all its element's atoms, and its marks are the means around their 10% and 90% points. Its count includes its share of the bonds, so a formally empty shell has one too.", "What a shell has below the lowest energy that is counted, as in the 2s bands of N, O and F, is left out, so its count can be short.", "Energies are from the valence-band top, and states are counted down to −12 eV. A shell may have gaps between its marks, so its centre is a mean and needn't be a level. Weight in a distant band can pull a mark far out, and the centre too.", "The shares of the highest filled and the lowest empty state are means over any states that are degenerate with them. Those within 0.3 eV can differ, since a flatter band nearby can outweigh that state.", "The rest of the states lies in shells that aren't named, such as most elements' outer s, or in no orbital, as between the atoms. Most metals' empty p shells aren't projected on, so their neighbours' counts and shares take in part of that weight.", "The d shell of Pr is wide enough to take in part of the neighbours' states, so its weight in the filled states can be too high.", "The remaining notes are on the crystal's structure and ground state.", "Pr is calculated as trivalent, with its 4f electrons held in the core, so their moment and levels are left out. Its PAW file is pslibrary's, regenerated with an added f projector that was set by agreement with VASP.", "Pr's filled 4f level can really lie above the anions' bands, and narrow the gap greatly.", "The gap in r²SCAN+rVV10 is usually too narrow, unless a real 4f level lies inside it."], "structure": {"cell": {"a": 6.558, "b": 8.987, "c": 11.583, "alpha": 69.11, "beta": 88.39, "gamma": 70.72}, "sites": [["N", "2i", 0.0629, 0.1636, 0.0065], ["N", "2i", 0.0712, 0.1656, 0.6739], ["N", "2i", 0.1818, 0.2671, 0.3154], ["H", "2i", 0.2044, 0.5348, 0.991], ["H", "2i", 0.2199, 0.5331, 0.4828], ["H", "2i", 0.2455, 0.8413, 0.4378], ["H", "2i", 0.2756, 0.834, 0.88], ["H", "2i", 0.3, 0.7533, 0.2129], ["H", "2i", 0.3652, 0.8957, 0.1121], ["H", "2i", 0.3945, 0.3595, 0.0281], ["H", "2i", 0.3856, 0.6784, 0.6332], ["H", "2i", 0.4105, 0.3585, 0.5429], ["H", "2i", 0.3973, 0.663, 0.7742], ["H", "2i", 0.4285, 0.8932, 0.4745], ["H", "2i", 0.4582, 0.871, 0.7981], ["Pr", "2i", 0.1948, 0.4031, 0.7742], ["O", "2i", 0.0024, 0.0727, 0.098], ["O", "2i", 0.0275, 0.0736, 0.6295], ["O", "2i", 0.0664, 0.6935, 0.0634], ["O", "2i", 0.0754, 0.6991, 0.3235], ["O", "2i", 0.0932, 0.3382, 0.3895], ["O", "2i", 0.1024, 0.3379, 0.203], ["O", "2i", 0.2545, 0.1164, 0.979], ["O", "2i", 0.2589, 0.1334, 0.7193], ["O", "2i", 0.2857, 0.4481, 0.9596], ["O", "2i", 0.2979, 0.4492, 0.5614], ["O", "2i", 0.3406, 0.1356, 0.3505], ["O", "2i", 0.3914, 0.6015, 0.7197], ["O", "2i", 0.3891, 0.7952, 0.4842], ["O", "2i", 0.4195, 0.7803, 0.8588], ["O", "2i", 0.4219, 0.7809, 0.1734]], "relaxed_in": "r²SCAN+rVV10", "starting_structure": "a measured one from the Crystallography Open Database"}, "values": {"filled_shells": {"N 2p": {"electrons_per_atom": 1.8, "centre_eV": -7.63, "lower_mark_eV": -8.2, "upper_mark_eV": -6.9}, "H 1s": {"electrons_per_atom": 0.4, "centre_eV": -6.63, "lower_mark_eV": -8.0, "upper_mark_eV": -3.9}, "Pr 5d": {"electrons_per_atom": 1.1, "centre_eV": -3.5, "lower_mark_eV": -7.8, "upper_mark_eV": -0.9}, "O 2p": {"electrons_per_atom": 4.7, "centre_eV": -3.2, "lower_mark_eV": -7.7, "upper_mark_eV": -0.7}}, "shares_within_0.3_eV_of_the_valence_band_top_percent": {"O 2p": 98, "Pr 5d": 1, "the rest": 1}, "shares_within_0.3_eV_of_the_conduction_band_bottom_percent": {"O 2p": 54, "N 2p": 38, "Pr 5d": 2, "H 1s": 2, "the rest": 4}, "shares_of_the_highest_filled_state_percent": {"O 2p": 98, "Pr 5d": 1, "the rest": 1}, "shares_of_the_lowest_empty_state_percent": {"O 2p": 54, "N 2p": 38, "Pr 5d": 2, "H 1s": 2, "the rest": 4}}, "ground_state": {"method": "r²SCAN+rVV10", "program": "our DFT code", "energy_above_hull_meV_per_atom": 0, "magnetic_order_without_4f_moments": "none"}, "run_times": {"this_property": ["Our DFT code, r²SCAN+rVV10 single point with density of states (62 atoms, 48 k-points, 378-point k-mesh for the density of states): 2.8 min on 16 vCPUs (AMD EPYC)."]}}